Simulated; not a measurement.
{"formula": "Nb4RuIr3", "space_group": "Pmmm", "property": "Bader charges", "method": {"name": "r²SCAN, with Bader's analysis of the density", "program": "our DFT code", "known_error": "In our tests on over 100 crystals, our DFT code's and VASP's mean charges of an element differed by 0.01 e in the median, and by about 0.3 e at most, in perchlorates, where our DFT code's match a calculation with all the electrons."}, "notes": ["Sites are numbered by element in the order of the structure's list, and are given only where an element's atoms differ by 0.05 e or more.", "A Bader charge is not an oxidation state: in a salt it's usually smaller, and in an alloy it also counts how the atoms share the space.", "Our own script averages the atoms' charges, and gives any maximum of the density on a bond between two like atoms of a non-metal or metalloid to those atoms.", "Electrons between the atoms, as in an electride, count as an atom's unless the density has a maximum there.", "The values leave out spin–orbit coupling."], "structure": {"cell": {"a": 3.801, "b": 4.082, "c": 8.165}, "sites": [["Nb", "1a", 0, 0, 0], ["Nb", "1c", 0, 0, 0.5], ["Nb", "2r", 0, 0.5, 0.2493], ["Ru", "1f", 0.5, 0.5, 0], ["Ir", "1h", 0.5, 0.5, 0.5], ["Ir", "2s", 0.5, 0, 0.2524]], "relaxed_in": "r²SCAN", "starting_structure": "a calculated one from the Alexandria database"}, "values": {"mean_charges_e": {"Nb": 1.19, "Ru": -0.8, "Ir": -1.33}, "charges_of_unlike_sites_e": {"Nb1": 1.14, "Nb2": 1.25, "Nb3": 1.19, "Ir1": -1.24, "Ir2": -1.37}, "mean_basin_volumes_Å3": {"Nb": 12.8, "Ru": 17.2, "Ir": 19.4}}, "ground_state": {"method": "r²SCAN", "program": "our DFT code", "energy_above_hull_meV_per_atom": 60, "magnetic_order": "none"}, "run_times": {"this_property": ["Our DFT code, r²SCAN single point with Bader charges (8 atoms, 700 k-points): 35 s on 4 vCPUs (AMD EPYC)."]}}